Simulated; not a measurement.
{"formula": "MgVIr2", "space_group": "P4/mmm", "property": "magnetic moments under pressure", "method": {"name": "r²SCAN, from cells of slightly less and more volume with the shape and atoms relaxed, at 0 K", "program": "dft", "known_error": "In our tests of r²SCAN on three strongly magnetic metals, the net moment's fall with pressure was within 12% of the measured one in two of them, but three times too small in YFe₂, and in 29 crystals whose d ln m/d ln V was 1 or more, another meta-GGA found no magnetic order in half, and typically differed by a factor of two in the rest."}, "notes": ["The values leave out spin–orbit coupling.", "The remaining notes are on the crystal's structure and ground state.", "r²SCAN can give a metal moments that are too large, or that the real one lacks, and can choose the wrong order."], "caution": "Some of these results are doubtful; see the notes after them.", "structure": {"cell": {"a": 2.892, "c": 6.887}, "sites": [["Mg", "1a", 0, 0, 0], ["V", "1b", 0, 0, 0.5], ["Ir", "2h", 0.5, 0.5, 0.2702]], "relaxed_in": "r²SCAN", "starting_structure": "a calculated one from the Alexandria database"}, "values": {"log_moment_slope_with_log_volume": null, "hydrostatic_bulk_modulus_GPa": 184}, "ground_state": {"method": "r²SCAN", "program": "dft", "energy_above_hull_meV_per_atom": 8, "magnetic_order": "ferromagnetic", "kind_of_order_is_decided_in_this_method": false}, "notes_on_the_results": {"notes": ["With 2% less and more volume (steps of 0.02 in ln V), and the shape and atoms relaxed, in the same magnetic order, the pressure changes by +3.86 and −3.51 GPa, which is a bulk modulus of 184 GPa. Each 1% of volume changes a by 0.22% and c by 0.56%.", "The integral of the spin density's size, which is 0.20 μB per atom, changes by −1.74% when squeezed and by +0.99% when stretched. Those make no single slope, as where the spin state changes. The squeezed side alone gives a d ln m/d ln V of 0.87 and the stretched side 0.50, and neither counts as a result.", "The remaining notes are on the crystal's structure and ground state.", "Learned potentials relaxed some other structures of this formula and put them higher, and DFT didn't calculate them, so one may still be lower.", "The magnetic order is undecided, since the lowest states are too close to rank with confidence."]}, "run_times": {"this_property": ["r²SCAN relaxation in a fixed cell, 5 runs (4 atoms, 3,584 k-points, spin-polarised): from 12 s (2 steps) to 19 s (3 steps) on 16 vCPUs (AMD EPYC), summing to 83 s."]}}